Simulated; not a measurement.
{"formula": "Ag6AlF12", "space_group": "R-3", "property": "phonon spectrum", "method": {"name": "harmonic phonons by finite displacements in r²SCAN", "program": "The DFT code for the forces and phonopy 4.13 for the interpolation, with our own scripts for the force constants and sums", "known_error": "In our tests on crystals that r²SCAN makes magnetic metals, the highest optical frequency at Γ, without any longitudinal shift, was typically 4% from the measured one and at worst 19% (12 crystals), but it gave a stable ferromagnet (hcp Co) a large imaginary mode in two programs."}, "notes": ["The force constants are from frozen waves at 4 distinct wavevectors, on a superlattice that is at least 12 Å across. The softest waves were calculated again with more k-points.", "The electrons are smeared by 0.15 eV, which weakens any anomaly that comes from the Fermi surface.", "The sums over the modes are given whether or not the crystal survives to each temperature, and leave out anharmonicity, thermal expansion, the electrons' part and the spins' part.", "The k-points can move a metal's low modes far: in our tests a denser mesh raised one by half in one metal, and made a large imaginary one real in another.", "The spectrum is that of this magnetic state, and weak moments that the real metal lacks could hide an instability.", "An instability that the Fermi surface causes between the calculated wavevectors could be missed, as could a weak one to a uniform strain.", "The Debye temperature is that of a Debye spectrum with the same mean frequency, and can lie far from the usual one, which rests on the sound waves.", "The dispersion's lines are in the reciprocal axes of the conventional cell, and run from Γ up to the wave that doubles the primitive cell. A point with * is interpolated, which is least sure for the lowest branches, and can make a real mode imaginary.", "Wavevectors q are in the reciprocal axes of the conventional cell.", "The remaining notes are on the crystal's structure and ground state.", "Without a U, r²SCAN can turn an insulating oxide or halide with moments into a metal.", "r²SCAN can give a metal moments that are too large, or that the real one lacks, and can choose the wrong order."], "caution": "Some of these results are doubtful; see the notes after them.", "values": {"has_imaginary_modes": false, "highest_frequency_cm-1": 571, "optical_frequencies_at_gamma_cm-1": [52, 52, 58, 61, 61, 69, 74, 78, 78, 83, 83, 84, 94, 94, 104, 104, 110, 131, 134, 134, 136, 147, 147, 169, 169, 170, 174, 200, 200, 205, 230, 232, 232, 240, 247, 247, 300, 300, 315, 319, 325, 325, 340, 340, 361, 368, 377, 377, 395, 395, 529, 538, 553, 553], "frequencies_at_zone_boundary_cm-1": {"q = (1/2, 0, 1/2)": [33, 34, 42, 43, 48, 52, 58, 64, 64, 69, 79, 83, 86, 89, 93, 96, 97, 105, 107, 110, 123, 131, 144, 146, 148, 155, 165, 167, 168, 173, 188, 202, 215, 221, 223, 229, 231, 237, 259, 299, 306, 309, 315, 322, 332, 349, 354, 355, 364, 375, 377, 379, 395, 533, 535, 553, 569], "q = (0, 1/2, 1)": [39, 40, 45, 47, 54, 56, 57, 64, 67, 68, 70, 78, 81, 87, 92, 102, 105, 108, 112, 123, 125, 130, 131, 146, 146, 159, 164, 168, 174, 174, 182, 196, 209, 213, 214, 223, 240, 244, 247, 301, 304, 317, 318, 320, 338, 345, 351, 360, 366, 367, 378, 380, 385, 533, 539, 564, 571], "q = (0, 0, 3/2)": [44, 44, 50, 50, 59, 59, 59, 60, 69, 72, 72, 74, 74, 77, 91, 117, 117, 118, 118, 121, 130, 133, 138, 138, 144, 144, 144, 161, 161, 181, 181, 186, 223, 223, 223, 229, 230, 237, 237, 300, 300, 319, 322, 333, 333, 345, 345, 367, 367, 368, 370, 378, 378, 529, 550, 570, 570]}, "dispersion_cm-1": {"(ζ, 0, 0)": {"ζ = 0": [0, 0, 0, 52, 52, 58, 61, 61, 69, 73, 78, 78, 83, 83, 84, 94, 94, 104, 104, 110, 131, 134, 134, 136, 147, 147, 169, 169, 170, 174, 200, 200, 205, 230, 232, 232, 240, 247, 247, 300, 300, 315, 319, 325, 325, 340, 340, 361, 368, 377, 377, 395, 395, 529, 538, 553, 553], "ζ = 3/4*": [38, 39, 43, 49, 52, 57, 59, 62, 68, 71, 75, 79, 82, 83, 98, 100, 102, 111, 113, 119, 125, 128, 137, 139, 152, 156, 159, 161, 170, 178, 183, 201, 204, 219, 222, 225, 234, 237, 253, 300, 302, 315, 318, 327, 333, 344, 349, 364, 367, 372, 375, 379, 383, 530, 545, 563, 569], "ζ = 3/2": [39, 40, 45, 47, 54, 56, 57, 64, 67, 68, 70, 78, 81, 87, 92, 102, 105, 108, 112, 123, 125, 130, 131, 146, 146, 159, 164, 168, 174, 174, 182, 196, 209, 213, 214, 223, 240, 244, 247, 301, 304, 317, 318, 320, 338, 345, 351, 360, 366, 367, 378, 380, 385, 533, 539, 564, 571]}, "(ζ, ζ, 0)": {"ζ = 0": [0, 0, 0, 52, 52, 58, 61, 61, 69, 73, 78, 78, 83, 83, 84, 94, 94, 104, 104, 110, 131, 134, 134, 136, 147, 147, 169, 169, 170, 174, 200, 200, 205, 230, 232, 232, 240, 247, 247, 300, 300, 315, 319, 325, 325, 340, 340, 361, 368, 377, 377, 395, 395, 529, 538, 553, 553], "ζ = 1/3*": [30, 36, 45, 48, 53, 56, 64, 66, 70, 70, 75, 76, 80, 87, 90, 96, 103, 107, 111, 116, 124, 130, 141, 143, 151, 156, 161, 167, 169, 173, 192, 204, 208, 211, 222, 226, 231, 242, 251, 302, 305, 309, 320, 325, 332, 345, 352, 359, 363, 374, 378, 379, 388, 533, 537, 561, 567], "ζ = 1/2": [39, 40, 45, 47, 54, 56, 57, 64, 67, 68, 70, 78, 81, 87, 92, 102, 105, 108, 112, 123, 125, 130, 131, 146, 146, 159, 164, 168, 174, 174, 182, 196, 209, 213, 214, 223, 240, 244, 247, 301, 304, 317, 318, 320, 338, 345, 351, 360, 366, 367, 378, 380, 385, 533, 539, 564, 571]}, "(0, 0, ζ)": {"ζ = 0": [0, 0, 0, 52, 52, 58, 61, 61, 69, 73, 78, 78, 83, 83, 84, 94, 94, 104, 104, 110, 131, 134, 134, 136, 147, 147, 169, 169, 170, 174, 200, 200, 205, 230, 232, 232, 240, 247, 247, 300, 300, 315, 319, 325, 325, 340, 340, 361, 368, 377, 377, 395, 395, 529, 538, 553, 553], "ζ = 3/4*": [29, 29, 47, 47, 51, 58, 65, 65, 68, 73, 73, 79, 85, 85, 88, 100, 100, 108, 108, 113, 124, 130, 130, 142, 153, 153, 165, 165, 166, 177, 195, 195, 204, 222, 222, 229, 241, 244, 244, 300, 300, 315, 319, 328, 328, 343, 343, 365, 372, 375, 375, 383, 383, 529, 545, 563, 563], "ζ = 3/2": [44, 44, 50, 50, 59, 59, 59, 60, 69, 72, 72, 74, 74, 77, 91, 117, 117, 118, 118, 121, 130, 133, 138, 138, 144, 144, 144, 161, 161, 181, 181, 186, 223, 223, 223, 229, 230, 237, 237, 300, 300, 319, 322, 333, 333, 345, 345, 367, 367, 368, 370, 378, 378, 529, 550, 570, 570]}}, "density_of_states": {"bin_width_cm-1": 40, "percent_of_modes": [3, 18, 13, 11, 9, 10, 3, 7, 8, 10, 0, 0, 0, 5, 2]}, "mean_frequency_cm-1": 211, "mean_frequency_by_element_cm-1": {"Ag": 110, "Al": 433, "F": 242}, "debye_temperature_of_the_mean_frequency_K": 404, "widest_gap_cm-1": 134, "branch_groups": [{"branches": 39, "range_cm-1": [0, 260], "kinetic_energy_percent": {"F": 56, "Ag": 43}}, {"branches": 14, "range_cm-1": [299, 395], "kinetic_energy_percent": {"F": 86}}, {"branches": 4, "range_cm-1": [529, 571], "kinetic_energy_percent": {"F": 56, "Al": 44}}], "zero_point_energy_meV_per_atom": 39.2, "vibrational_free_energy_meV_per_atom": {"50 K": 38, "100 K": 34, "200 K": 15, "298 K": -14, "600 K": -143, "1000 K": -374}, "vibrational_entropy_J_per_K_mol_atoms": {"50 K": 4.7, "100 K": 12.0, "200 K": 23.9, "298 K": 32.4, "600 K": 48.8, "1000 K": 61.3}, "isochoric_heat_capacity_J_per_K_mol_atoms": {"50 K": 7.5, "100 K": 13.9, "200 K": 20.0, "298 K": 22.3, "600 K": 24.2, "1000 K": 24.7}, "isochoric_specific_heat_at_298_K_J_per_g_K": 0.47, "mean_on_site_force_constant_N_per_m": {"Ag": 114, "Al": 343, "F": 84}, "rms_displacement_along_one_axis_at_298_K_Å": {"Ag": 0.126, "Al": 0.107, "F": 0.167}, "rms_displacement_along_one_axis_at_0_K_Å": {"Ag": 0.045, "Al": 0.049, "F": 0.075}, "rms_displacement_by_axis_at_298_K_Å": {"Ag": {"c": 0.134, "perpendicular to c": 0.123}, "Al": {"c": 0.116, "perpendicular to c": 0.103}, "F": {"c": 0.164, "perpendicular to c": 0.168}}}, "structure": {"cell": {"a": 9.65, "c": 9.801}, "sites": [["Ag", "18f", 0.0482, 0.2598, 0.6595], ["Al", "3a", 0, 0, 0], ["F", "18f", 0.0328, 0.2224, 0.3948], ["F", "18f", 0.0678, 0.1792, 0.8971]], "relaxed_in": "r²SCAN", "starting_structure": "a calculated one from the Alexandria database"}, "ground_state": {"method": "r²SCAN", "program": "dft", "energy_above_hull_meV_per_atom": 10, "magnetic_order": "ferromagnetic", "kind_of_order_is_decided_in_this_method": false}, "notes_on_the_results": {"notes": ["The zone's boundary is listed only where a wave doubles the cell. The softest mode there has 69% of its kinetic energy on Ag and 27% on F, and moves the atoms mostly perpendicular to c.", "It's calculated as a metal, without LO–TO splitting, so if the real crystal has a gap, the top of each band of modes may be too low.", "The forces are those of its calculated ferromagnetic order at 0 K.", "The remaining notes are on the crystal's structure and ground state.", "The magnetic order is undecided, since the lowest states are too close to rank with confidence."]}, "run_times": {"this_property": ["r²SCAN single point, 153 runs (spin-polarised): from 18 s (19 atoms, 160 k-points) to 5.7 min (38 atoms, 216 k-points) on 16 vCPUs (AMD EPYC), summing to 6.6 h.", "phonopy, phonon spectrum and thermal properties from given force constants (19 atoms): 2 s on 4 vCPUs (AMD EPYC).", "phonopy, phonon density of states from given force constants (19 atoms): 2 s on 4 vCPUs (AMD EPYC).", "phonopy, phonon dispersion from given force constants (19 atoms): 2 s on 4 vCPUs (AMD EPYC).", "Together these used 105 vCPU-hours."]}}